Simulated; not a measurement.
{"formula": "Cu2CdSnSe4", "space_group": "I-42m", "property": "point defect", "of": {"defect": "Cu vacancy"}, "method": {"name": "HSE06 supercell at one k-point, with the atoms held where r²SCAN left them after a search in PBEsol, and corrected for its size", "program": "VASP 6.6.1, with our DFT code for the band gap and the permittivities, and pydefect 0.10.1 for the correction", "known_error": "This sort of defect wasn't checked systematically, but donors' levels deeper than 0.1 eV were 0.3 eV from measured ones on average, and anion vacancies' 0.5 eV; those tests had no host whose gap r²SCAN closes."}, "notes": ["A shallow level's depth isn't the hybrid's own, since the model takes its mass and permittivity from the study in r²SCAN.", "The values leave out spin–orbit coupling.", "The remaining notes are on the crystal's structure and ground state.", "r²SCAN puts Cu's and Ag's filled d levels too high, so such a compound's gap is typically 0.6 to 1.1 eV too narrow, and can close."], "caution": "Some of these results are doubtful; see the notes after them.", "values": {"host_band_gap_eV": 0.61, "stable_charges": [0, -1], "transition_levels": [{"charges": "0/-1", "above_valence_band_eV": 0.04, "below_conduction_band_eV": 0.57, "kind": "shallow acceptor"}]}, "structure": {"cell": {"a": 5.853, "c": 11.467}, "sites": [["Cu", "4d", 0, 0.5, 0.25], ["Cd", "2a", 0, 0, 0], ["Sn", "2b", 0, 0, 0.5], ["Se", "8i", 0.2441, 0.2441, 0.3595]], "relaxed_in": "r²SCAN", "starting_structure": "a measured one from the Crystallography Open Database"}, "ground_state": {"method": "r²SCAN", "program": "our DFT code", "energy_above_hull_meV_per_atom": 7, "magnetic_order": "none"}, "notes_on_the_results": {"notes": ["Charges from +1 to −1 were calculated, in a supercell of 48 atoms whose images lie 10.9 Å apart. There, at one mean-value k-point, away from Γ, VASP relaxed six defect structures with PBEsol, and then, with r²SCAN, the best at each charge that the defect held. A relaxation stops, often at its first step in the second functional, once it is predicted to gain under 4 meV more in the first or 8 meV in the second, and that gain is counted. One that runs out of steps may have up to 50 meV left. The size correction (after Kumagai and Oba) uses a static permittivity of 17.0 to 19.5 by axis, from our DFT code's perturbation theory with r²SCAN. That functional gives this crystal next to no gap, so the permittivity is a rough one, from a coarse k-mesh that avoids the points of high symmetry.", "VASP then ran HSE06 on two of the defect's structures and on the perfect cell, with the atoms held. Those are the states that were stable in r²SCAN or might become so, and the hybrid hasn't tested any other charge. The valence-band top is the perfect cell's highest level, moved by r²SCAN's step from its k-point to the true top, and the gap of 0.6 eV is HSE06's by our DFT code.", "As the Fermi level rises through the gap, the defect's charge goes from 0 to −1. (0/−1) is shallow: no deeper state of its hole was found, and a hydrogen-like model with a calculated band mass of 0.83 free-electron masses binds it by roughly 0.036 eV. No positive state was found to be stable in the gap.", "Counting from the valence-band top, the study from r²SCAN's energies, in the same gap, has (0/−1) shallow, about 0.036 eV from the valence-band top by a hydrogen-like model.", "At a charge of −1, its 4 nearest Se (at first 2.42 Å away) move about 0.1 Å inwards.", "In HSE06 some of the charge is in a band at a charge of 0, so that state is left out.", "These further numbers aren't settled. A state at a charge of 0 isn't counted, since some of the charge is in a band. If it is counted, then by HSE06's own states, at 0 and −1, (0/−1) lies 0.10 eV above the valence-band top. The energy of so spread a hole depends on the cell. At its one k-point, the perfect crystal's highest filled level lies 0.10 eV below the valence-band top, and the hole gains up to 0.11 eV by exchange with itself.", "With so narrow a gap in r²SCAN the bands are far from parabolic, so the band mass is rough, and so is a shallow level's depth.", "In r²SCAN the crystal's bands meet or nearly do, so its step to the valence-band top is rough."]}, "run_times": {"this_property": ["Our DFT code, r²SCAN single point (8 atoms, 75 k-points): 9 s on 4 vCPUs (AMD EPYC).", "Our DFT code, HSE06 single point with band energies, 2 runs (8 atoms, 75 k-points): 44 s (bands at 2 k-points) and 60 s (bands at 3 k-points) on 16 vCPUs (AMD EPYC).", "Our DFT code, HSE06 single point (8 atoms, 75 k-points): 31 s on 16 vCPUs (AMD EPYC).", "Our DFT code, r²SCAN single point with band energies (8 atoms, 5×5×5 k-mesh, bands at 4 k-points): 32 s on 4 vCPUs (Intel Xeon).", "Our DFT code, r²SCAN DFPT permittivity and Born charges with their ground state (8 atoms, 75 k-points): 49 min on 4 vCPUs (Intel Xeon).", "Our DFT code, r²SCAN DFPT Γ-point phonons with their ground state (8 atoms, 75 k-points): 12 min on 16 vCPUs (AMD EPYC).", "pydefect, finite-size charge corrections, 6 runs: 2 to 3 s each on 4 vCPUs, summing to 13 s.", "Its runs, timed or not, include those on the perfect crystal, and the semilocal search for the defect's structures."]}}